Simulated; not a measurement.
{"formula": "Pt3Te8", "space_group": "R-3", "property": "Bader charges", "method": {"name": "r²SCAN+rVV10, with Bader's analysis of the density", "program": "our DFT code", "known_error": "In our tests on over 100 crystals, our DFT code's and VASP's mean charges of an element differed by 0.01 e in the median, and by about 0.3 e at most, in perchlorates, where our DFT code's match a calculation with all the electrons."}, "notes": ["Sites are numbered by element in the order of the structure's list, and are given only where an element's atoms differ by 0.05 e or more.", "A Bader charge is not an oxidation state: in a salt it's usually smaller, and in an alloy it also counts how the atoms share the space.", "Our own script averages the atoms' charges, and gives any maximum of the density on a bond between two like atoms of a non-metal or metalloid to those atoms.", "Electrons between the atoms, as in an electride, count as an atom's unless the density has a maximum there.", "The values leave out spin–orbit coupling."], "values": {"mean_charges_e": {"Pt": -0.46, "Te": 0.17}, "charges_of_unlike_sites_e": {"Te1": 0.27, "Te2": 0.14}, "mean_basin_volumes_Å3": {"Pt": 21.0, "Te": 26.6}}, "structure": {"cell": {"a": 9.381, "c": 10.864}, "sites": [["Pt", "9d", 0.5, 0, 0.5], ["Te", "6c", 0, 0, 0.1382], ["Te", "18f", 0.0042, 0.2466, 0.6091]], "relaxed_in": "r²SCAN+rVV10", "starting_structure": "a calculated one from the Alexandria database"}, "ground_state": {"method": "r²SCAN+rVV10", "program": "our DFT code", "energy_above_hull_meV_per_atom": 84, "magnetic_order": "none"}, "run_times": {"this_property": ["Our DFT code, r²SCAN+rVV10 single point with Bader charges (11 atoms, 324 k-points): 14 s on 16 vCPUs (AMD EPYC)."]}}